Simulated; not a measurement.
{"material": "amorphous LaTaO₄ on monolayer MoSe₂", "family": "amorphous insulators on monolayer channels", "design": {"channel": "MoSe2", "host": "La", "guest": "Ta", "share": 0.5, "nitrogen": 0}, "what": "band alignment of amorphous LaTaO₄ and monolayer MoSe₂, as the mean of 15 stacks", "method": "A stack is periodic, with one perfect trigonal prismatic sheet of 12 formula units between the two faces of a film of the insulator. The film was melted and quenched alone by the learned potential PET-MAD, with every mass set to 25 u, and four hydrogens on each face, which extra anions balance (two H₂O in an oxide). Restraints kept it within 21 Å, the anions apart, and each hydrogen on an anion near its face. That potential, with D3's dispersion, laid the sheet on the film and set the stack's height. Then r²SCAN+rVV10 relaxed its atoms for up to about eight steps at Γ, and r²SCAN at one other k-point lined up the sheet and the film's middle by the potentials at their atoms. The insulator's edges are medians over 6 cells of the glass alone, which PET-MAD quenched and r²SCAN relaxed. They are from PBE0 with 1/ε∞ of exact exchange, in one snapshot of PET-MAD's zero-point and 300 K vibrations. The sheet is cut from the 2H crystal, as r²SCAN+rVV10 relaxes that. Its edges are the free sheet's in HSE06, each moved as spin–orbit coupling moves r²SCAN's. The code is our DFT code, but for the crystal, the spin–orbit shifts and the glass's ε∞, which are VASP's. The optical permittivity is from r²SCAN in VASP.", "check_against_measurements": {"summary": "This method failed its check, against 20 barriers for holes by photoemission on MoS₂ and WS₂ of one or more layers. A change of insulator was 1.31 eV off (root mean square), where 0.5 was allowed and predicting no change gives 1.28. The values were 1.0 eV off, and the worst, one each of TiO₂ and ZnO, 2.5 eV. Three changes of channel on silica were 0.95 eV off, against 0.57. Six conduction edges by internal photoemission were from 0.4 eV too low to 1.4 eV too high. These figures are from before hydrogen was tethered to the anions in the melt. The channel's gap, which the barrier for electrons subtracts, is unchecked, as are the density, the permittivity and the bonds.", "properties": {}}, "caveats": ["The barriers rest on the dipoles of the film's faces, which the potential and the assumed amount of hydrogen set, and the standard errors leave that out. The potential feels no long-range field, and nothing keeps a film unpolarised. So a stack's barriers are for the film's middle, between faces whose own can differ by 2 eV. An insulator that is grown on a sheet may meet it quite differently, and its screening of the sheet's gap isn't included.", "A stack has a gap if r²SCAN gives it over 0.3 eV at its one k-point. The others are averaged in, and the mean is unsound if they are the majority.", "By our own rule, a cell is partly crystallised if its cations' strongest Bragg peak is over half a perfect crystal's. Glassy ones have 0.15 to 0.4 of it, and some lie between.", "The hybrid's gaps of these glasses can miss those of real films by about 2 eV either way. Silica's is 9.9 eV against a measured 8.9 (Afanas'ev and Stesmans, 2000).", "The quick quench leaves defects in some films, such as molecules of water, or silicon with under four anions."], "percent_of_stacks_with_a_gap": 100.0, "channel_gap_ev": 1.799, "values": {"electron_barrier_ev": 2.312, "hole_barrier_ev": 1.686, "insulator_gap_ev": 5.797, "density_g_cm3": 6.99, "optical_permittivity": 4.053}, "standard_errors_of_sampling": {"electron_barrier_ev": 0.109, "hole_barrier_ev": 0.091, "insulator_gap_ev": 0.065, "density_g_cm3": 0.058, "optical_permittivity": 0.033}, "standard_deviation_between_stacks_ev": 0.345, "with_the_glass_edges_from": {"r2scan": {"electron_barrier_ev": 1.534, "hole_barrier_ev": 0.783}, "hse06": {"electron_barrier_ev": 1.931, "hole_barrier_ev": 1.443}, "dielectric_dependent_pbe0_at_rest": {"electron_barrier_ev": 2.313, "hole_barrier_ev": 1.84}}, "partly_crystallised_but_counted_with_the_rest": {"stacks": "0 of 15", "cells_of_the_glass": "0 of 6"}, "estimate_for_four_sheets": {"how": "No such stack was calculated. Four free sheets' edges are placed by the potentials at their outermost sheet's atoms, in the monolayer's line-up. They are from a 6×6 k-mesh, which can widen the gap by about 0.1 eV.", "electron_barrier_ev": 2.351, "hole_barrier_ev": 1.907, "channel_gap_ev": 1.539}, "definitions": "The barrier for holes is the channel's valence edge less the insulator's, and that for electrons is the insulator's conduction edge less the channel's. By our own rule, the glass's valence edge passes over one filled level for every 20 anions, which in oxides usually puts it 0.2 to 0.7 eV under the highest, and with nitrogen can put it further. Its conduction edge passes over up to as many empty levels that are spread over fewer than ten atoms.", "run_times": ["r²SCAN and HSE06 on the channel in our DFT code, 2 runs (3 to 12 atoms): 10 to 58 s each on 16 vCPUs (AMD EPYC).", "melt, quench and vibrations of the glass with PET-MAD, 6 runs (96 atoms): 707 to 2,110 s each on 4 vCPUs (AMD EPYC, Intel Xeon).", "r²SCAN relaxation of the glass in our DFT code, 6 runs (96 atoms): 249 to 568 s each on 16 vCPUs (AMD EPYC).", "levels of the glass in our DFT code, once with HSE06 and twice with dielectric-dependent PBE0, 6 runs (96 atoms): 239 to 573 s each on 16 vCPUs (AMD EPYC, Intel Xeon).", "melt and quench of the film with PET-MAD, 16 runs (126 atoms): 955 to 2,095 s each on 4 vCPUs (AMD EPYC, Intel Xeon).", "relaxation of the sheet on the film with PET-MAD and D3, 16 runs (162 atoms): 455 to 770 s each on 4 vCPUs (AMD EPYC).", "r²SCAN+rVV10 relaxation of the stack in our DFT code, 15 runs (162 atoms): 79 to 463 s each on 16 vCPUs (AMD EPYC, Intel Xeon).", "r²SCAN+rVV10 relaxation of the stack in our DFT code, with no result as it stopped with an error, 2 runs: 568 to 605 s each on 16 vCPUs (AMD EPYC)."]}